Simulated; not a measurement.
{"formula": "Pt2IrO6", "space_group": "C2/m", "property": "a calculation that gave no result", "of": {"calculation": "magnetocrystalline anisotropy", "settings": {"functional": "r2SCAN", "self-consistent": false}}, "method": {"name": "magnetocrystalline anisotropy, for the crystal as relaxed in r²SCAN+rVV10", "program": "dft"}, "notes": ["The remaining notes are on the crystal's structure and ground state.", "Without a U, the gap in r²SCAN+rVV10 of a compound with moments on an open d shell can be several times too narrow.", "The magnetic orders were compared without spin–orbit coupling, which is strong on Ir, and can change which is lowest.", "r²SCAN+rVV10 can choose the wrong magnetic order, or give one to a crystal that really has none."], "structure": {"cell": {"a": 12.283, "b": 3.119, "c": 5.494, "beta": 91.63}, "sites": [["Pt", "4i", 0.3332, 0, 0.6662], ["Ir", "2a", 0, 0, 0], ["O", "4i", 0.1602, 0, 0.0993], ["O", "4i", 0.1722, 0, 0.5703], ["O", "4i", 0.492, 0, 0.7689]], "relaxed_in": "r²SCAN+rVV10", "starting_structure": "a calculated one from the Alexandria database"}, "ground_state": {"method": "r²SCAN+rVV10", "program": "dft", "energy_above_hull_meV_per_atom": 161, "magnetic_order": "antiferromagnetic"}, "notes_on_the_results": {"notes": ["The anisotropy is not settled, since second variation couldn't be solved, and self-consistent runs alone aren't made for an order of so low a symmetry. The finest k-mesh has 100 points, with a smearing of 0.05 eV."]}, "run_times": {"this_calculation": ["r²SCAN single point with force-theorem magnetic anisotropy, stopped by an error (18 atoms, 100 k-points, spin-polarised): 51 s on 16 vCPUs (AMD EPYC).", "r²SCAN single point (18 atoms, 100 k-points, spin-polarised): 25 s on 16 vCPUs (AMD EPYC).", "pymatgen, Ewald sums of magnetic dipoles: 1 s on 4 vCPUs (AMD EPYC).", "Together these used 20 vCPU-minutes."]}}